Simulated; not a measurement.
{"formula": "Nb(PF6)F4", "space_group": "P-1", "property": "refractive index and optical absorption", "method": {"name": "r²SCAN+rVV10 by independent particles, moved to HSE06's gap, without excitons, local fields, phonons or spin–orbit coupling", "program": "dft", "known_error": "In our tests on 54 crystals with direct gaps over 1.2 eV, it missed the refractive index measured below the gap by 3% on average, while Abbe numbers were about a quarter too high, and absorption near the edge was often only half the measured."}, "notes": ["Local fields would lower the index and the absorption most for light polarised perpendicular to its chains.", "The onsets share the error of HSE06's gap. We have no test on such crystals, and in our tests on other compounds of early transition metals HSE06 was usually wider than the measured gap, mostly an edge of absorption, by 0.4 to 1.0 eV.", "Coordinates of k are in the reciprocal axes of the conventional cell.", "The remaining notes are on the crystal's structure and ground state.", "The gap of a halide in r²SCAN+rVV10 is typically 25 to 35% too narrow, by our tests."], "values": {"refractive_index_at_long_wavelengths": 1.48, "electronic_permittivity": 2.2, "refractive_index_at_589_nm": 1.49, "refractive_index_at_589_nm_by_polarisation": {"at 40° from b": 1.48, "at 5° from a": 1.49, "at 41° from c": 1.52}, "birefringence_at_long_wavelengths": 0.037, "birefringence_at_589_nm": 0.039, "abbe_number": 69, "onset_of_direct_absorption_at_1_per_μm_eV": 6.87, "onset_above_band_gap_eV": 0.1, "onset_of_direct_absorption_at_10_per_μm_eV": 7.85, "direct_absorption_at_589_nm_per_μm": 0, "efficiency_of_an_ideal_solar_cell_0.5_μm_thick_by_direct_absorption_percent": 0.0}, "structure": {"cell": {"a": 5.52, "b": 6.625, "c": 9.214, "alpha": 88.96, "beta": 72.94, "gamma": 78.21}, "sites": [["Nb", "2i", 0.1689, 0.3632, 0.2269], ["P", "2i", 0.4627, 0.262, 0.6919], ["F", "2i", 0.0071, 0.2097, 0.1401], ["F", "2i", 0.0943, 0.2792, 0.4233], ["F", "2i", 0.1592, 0.5963, 0.1163], ["F", "2i", 0.2233, 0.4571, 0.6622], ["F", "2i", 0.276, 0.1082, 0.7177], ["F", "2i", 0.3005, 0.8961, 0.2817], ["F", "2i", 0.3547, 0.549, 0.3383], ["F", "2i", 0.3609, 0.3424, 0.8651], ["F", "2i", 0.4393, 0.7795, 0.4849], ["F", "2i", 0.499, 0.2262, 0.1365]], "relaxed_in": "r²SCAN+rVV10", "starting_structure": "a guess, made by putting other elements into another crystal's structure, and relaxing or resizing it with learned potentials"}, "ground_state": {"method": "r²SCAN+rVV10", "program": "dft", "energy_above_hull_meV_per_atom": 36, "magnetic_order": "none"}, "notes_on_the_results": {"notes": ["Every transition is moved up by 1.60 eV, which makes the least direct gap 6.78 eV, as in HSE06. That is also its band gap, to within 0.02 eV.", "The transition across r²SCAN+rVV10's least direct gap, at the zone-boundary point k = (0, 0, 0.5), is forbidden or nearly so: its Kane energy 2|p|²/m is under 0.01 eV. The first transition at that point whose mean Kane energy is 1 eV or more lies 1.61 eV higher.", "Some polarisation reaches 1 per μm at 6.82 eV, and at 7.24 eV all of them do, a spread of 0.42 eV. The first polarisation lies at 28° from b and the last at 28° from c, 82° apart.", "Up to 14 eV, the mean ε₂, smoothed by 0.1 eV, has peaks of 2.2 at 8.5 eV, 2.3 at 12.1 eV and 2.3 at 12.9 eV."]}, "run_times": {"this_property": ["HSE06 single point with band energies (24 atoms, 18 k-points, bands at 6 k-points): 16 s on 16 vCPUs (AMD EPYC).", "r²SCAN+rVV10 single point with independent-particle optics (24 atoms, 60 k-points, 167 bands, k·p interpolation between the k-points): 29 s on 16 vCPUs (AMD EPYC).", "r²SCAN+rVV10 single point with independent-particle optics (24 atoms, 60 k-points, 1 k-point for the optics, 55 empty bands): 16 s on 16 vCPUs (AMD EPYC).", "Together these used 16 vCPU-minutes."]}}